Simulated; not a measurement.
{"formula": "C10H12CdCl2CuN4O7", "space_group": "P-1", "property": "refractive index and optical absorption", "method": {"name": "r²SCAN+rVV10 by independent particles, moved to HSE06's gap, without excitons, local fields, phonons or spin–orbit coupling", "program": "dft", "known_error": "We have no test on magnets, and in our tests on 54 other crystals with direct gaps over 1.2 eV, it missed the refractive index measured below the gap by 3% on average."}, "notes": ["In a magnet one shift for all transitions is crude, and those within an ion's own shell, which colour many such crystals, are missing. Local fields would lower the index and the absorption most for light polarised perpendicular to its chains.", "The onsets share the error of HSE06's gap. In our tests on nine magnetic oxides of copper, HSE06's gap was always wider than the measured one, by 1.4 eV on average.", "The remaining notes are on the crystal's structure and ground state.", "r²SCAN binds monovalent Cu in oxides too weakly against divalent Cu and the metal, by about 0.1 eV for each Cu atom in our test against measurement. So it makes Cu₂O unstable against CuO and Cu, though the real one is stable.", "Without a U, the gap in r²SCAN+rVV10 of a compound with moments on an open d shell can be several times too narrow.", "r²SCAN+rVV10 can choose the wrong magnetic order, or give one to a crystal that really has none."], "caution": "Some of these results are doubtful; see the notes after them.", "values": {"refractive_index_at_long_wavelengths": 1.74, "electronic_permittivity": 3.01, "refractive_index_at_589_nm": 1.78, "refractive_index_at_589_nm_by_polarisation": {"at 34° from a": 1.57, "at 46° from c": 1.85, "at 44° from b": 1.89}, "birefringence_at_long_wavelengths": 0.296, "birefringence_at_589_nm": 0.326, "abbe_number": 24, "onset_of_direct_absorption_at_1_per_μm_eV": 3.9, "onset_above_band_gap_eV": 0.34, "onset_of_direct_absorption_at_10_per_μm_eV": 4.32, "direct_absorption_at_589_nm_per_μm": 0, "efficiency_of_an_ideal_solar_cell_0.5_μm_thick_by_direct_absorption_percent": 0.3}, "structure": {"cell": {"a": 7.021, "b": 10.935, "c": 11.217, "alpha": 68.97, "beta": 89.21, "gamma": 86.3}, "sites": [["Cu", "2i", 0.0997, 0.1855, 0.0438], ["Cd", "2i", 0.4258, 0.343, 0.4675], ["C", "2i", 0.0089, 0.6812, 0.2276], ["C", "2i", 0.1107, 0.5819, 0.3243], ["C", "2i", 0.143, 0.5985, 0.0811], ["C", "2i", 0.1546, 0.6201, 0.9411], ["C", "2i", 0.1787, 0.0252, 0.3176], ["C", "2i", 0.2409, 0.4991, 0.178], ["C", "2i", 0.2677, 0.9152, 0.4109], ["C", "2i", 0.2774, 0.9624, 0.0258], ["C", "2i", 0.2809, 0.942, 0.165], ["C", "2i", 0.3733, 0.8356, 0.2576], ["O", "2i", 0.0493, 0.7167, 0.8685], ["O", "2i", 0.1984, 0.0713, 0.9532], ["O", "2i", 0.2618, 0.5474, 0.9027], ["O", "2i", 0.3591, 0.2907, 0.0299], ["O", "2i", 0.3468, 0.875, 0.9886], ["O", "2i", 0.3801, 0.9381, 0.7294], ["O", "2i", 0.4271, 0.7184, 0.6845], ["N", "2i", 0.0281, 0.6883, 0.1078], ["N", "2i", 0.1856, 0.0366, 0.1961], ["N", "2i", 0.2249, 0.4926, 0.2994], ["N", "2i", 0.3651, 0.822, 0.3809], ["H", "2i", 0.0842, 0.2457, 0.7526], ["H", "2i", 0.1016, 0.5771, 0.4224], ["H", "2i", 0.1039, 0.103, 0.3416], ["H", "2i", 0.26, 0.9031, 0.5109], ["H", "2i", 0.2985, 1.0134, 0.6771], ["H", "2i", 0.3336, 0.4247, 0.1597], ["H", "2i", 0.3438, 0.3835, 0.9753], ["H", "2i", 0.3475, 0.9217, 0.8186], ["H", "2i", 0.3488, 0.6552, 0.7459], ["H", "2i", 0.4117, 0.8012, 0.7021], ["H", "2i", 0.4677, 0.2495, 0.001], ["H", "2i", 0.4557, 0.7605, 0.2334], ["Cl", "2i", 0.157, 0.1865, 0.5376], ["Cl", "2i", 0.3405, 0.4606, 0.627]], "relaxed_in": "r²SCAN+rVV10", "starting_structure": "a measured one from the Crystallography Open Database"}, "ground_state": {"method": "r²SCAN+rVV10", "program": "dft", "energy_above_hull_meV_per_atom": 187, "magnetic_order": "ferromagnetic", "kind_of_order_is_decided_in_this_method": false}, "notes_on_the_results": {"notes": ["Every transition is moved up by 1.52 eV, which makes the least direct gap 3.57 eV, as in HSE06. That is also its band gap.", "The transition across r²SCAN+rVV10's least direct gap, at Γ, is forbidden or nearly so: its Kane energy 2|p|²/m is under 0.01 eV. The first transition at that point whose mean Kane energy is 1 eV or more lies 1.59 eV higher.", "Direct absorption that is under 1 per μm, but can still matter in a thick piece, begins at the least direct gap of 3.57 eV.", "Some polarisation reaches 1 per μm at 3.59 eV, but from 3.65 to 3.88 eV none does, and only at 4.21 eV do they all. The first polarisation lies at 15° from b and the last at 34° from b, 33° apart. In between, the strongest absorption falls back to 0.36 per μm, at 3.69 eV.", "Up to 11 eV, the mean ε₂, smoothed by 0.1 eV, has 5 peaks, of which the lowest in energy and the most prominent are 2.4 at 6.1 eV, 1.5 at 7.0 eV, 2.1 at 7.7 eV and 2.5 at 8.6 eV.", "A weaker band lies below the main absorption, and the onset at 1 per μm may be either's.", "The remaining notes are on the crystal's structure and ground state.", "The magnetic order is undecided, since the lowest states are too close to rank with confidence."]}, "run_times": {"this_property": ["HSE06 single point with band energies (74 atoms, 12 k-points, bands at 6 k-points, spin-polarised): 78 s on 32 vCPUs (AMD EPYC).", "r²SCAN+rVV10 single point with independent-particle optics (74 atoms, 54 k-points, 356 bands, k·p interpolation between the k-points, spin-polarised): 3.5 min on 16 vCPUs (AMD EPYC).", "r²SCAN+rVV10 single point with independent-particle optics (74 atoms, 54 k-points, 1 k-point for the optics, 98 empty bands, spin-polarised): 3.1 min on 16 vCPUs (AMD EPYC).", "Together these used 2.5 vCPU-hours."]}}